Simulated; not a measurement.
{"formula": "Cs2CdGe3S8", "space_group": "P2_12_12_1", "property": "relaxed structure and ground state", "method": {"name": "revPBE+D3", "program": "dft", "in_general": "The crystal is relaxed with density functional theory in a plane-wave PAW code, using revPBE+D3, with spin. That is revPBE, a GGA functional, with the D3(BJ) correction for dispersion forces. DFT starts from a learned potential's guess (PET-MAD or PET-OMat) where that lies near the starting structure, and from the starting structure too where the guess goes far. A few collinear magnetic orders are tried wherever a moment survives, and the relaxation keeps the starting symmetry unless such an order lowers it. All this is at 0 K, for perfectly ordered crystals, without zero-point energy, spin–orbit coupling or a Hubbard U."}, "structure": {"cell": {"a": 7.418, "b": 12.21, "c": 17.105}, "sites": [["Cs", "4a", 0.2342, 0.1866, 0.3472], ["Cs", "4a", 0.2467, 0.1293, 0.9471], ["Cd", "4a", 0.0276, 1.0028, 0.6523], ["Ge", "4a", 0.0252, 0.527, 0.3463], ["Ge", "4a", 0.2356, 0.5505, 0.6767], ["Ge", "4a", 0.2386, 0.5632, 0.0176], ["S", "4a", 0.0039, 0.1246, 0.7722], ["S", "4a", 0.0031, 0.4135, 0.2392], ["S", "4a", 0.0114, 0.1265, 0.5324], ["S", "4a", 0.0073, 0.4044, 0.4485], ["S", "4a", 0.2142, 0.1325, 0.1495], ["S", "4a", 0.2201, 0.3706, 0.6405], ["S", "4a", 0.2299, 0.3835, 0.0525], ["S", "4a", 0.2354, 0.3705, 0.8414]], "relaxed_in": "revPBE+D3", "starting_structure": "a measured one from the Crystallography Open Database", "before_relaxation": {"space_group": "P2_12_12_1", "cell": {"a": 7.419, "b": 12.51, "c": 17.084}, "sites": [["Cs", "4a", 0.231, 0.1928, 0.3487], ["Cs", "4a", 0.2479, 0.1322, 0.9452], ["Cd", "4a", 0.0298, 0.9992, 0.6518], ["Ge", "4a", 0.029, 0.5297, 0.3461], ["Ge", "4a", 0.2315, 0.5481, 0.6774], ["Ge", "4a", 0.239, 0.5552, 0.0172], ["S", "4a", 0.0041, 0.1182, 0.7701], ["S", "4a", 0.009, 0.4218, 0.2393], ["S", "4a", 0.0097, 0.1158, 0.5307], ["S", "4a", 0.0124, 0.4124, 0.448], ["S", "4a", 0.2104, 0.1294, 0.15], ["S", "4a", 0.2138, 0.3768, 0.6371], ["S", "4a", 0.2323, 0.3833, 0.056], ["S", "4a", 0.2336, 0.3716, 0.8437]]}}, "values": {"volume_Å3_per_atom": 27.67, "density_g_per_cm3": 3.66, "formation_energy_eV_per_atom": -0.739, "band_gap_eV": 2.3, "least_direct_gap_eV": 2.3, "magnetic_order": "none"}, "measured": ["Measured at an unlisted temperature: a = 7.419 Å, b = 12.510 Å and c = 17.084 Å (Morris et al., Chemistry of Materials, 2013; COD 4001809). The relaxed volume is 2.3% smaller. In the measured cell, the relaxed fractional coordinates put every atom within 0.14 Å of its measured place."], "notes_on_the_results": {"notes": ["Relaxed Cs₂CdGe₃S₈: space group P2_12_12_1, 56 atoms in the primitive cell, 27.67 Å³ per atom, 3.66 g/cm³", "Neighbours: Cs1 has 10 S at 3.45 to 4.19 Å [1 more S at 4.46 Å]. Cs2 has 9 S at 3.46 to 3.89 Å. Cd has 4 S (1 at 2.53, 2 at 2.54 and 1 at 2.55 Å) [CdS₄ tetrahedron, angles 100 to 117°]. Ge1, Ge2 and Ge3 have 4 S at 2.17 to 2.30 Å [GeS₄ tetrahedron, angles 95 to 118°]. S1 and S5 have 1 Ge at 2.18 to 2.20 Å, 1 Cd at 2.53 to 2.54 Å (Ge–S–Cd 98 to 103°) and 2 Cs at 3.45 to 3.67 Å. S2, S4 and S7 have 2 Ge at 2.26 to 2.30 Å (84 to 104° apart) and 3 Cs at 3.59 to 4.19 Å. S3 has 1 Ge at 2.18 Å, 1 Cd at 2.55 Å (Ge–S–Cd 98°) and 3 Cs (1 at 3.65, 1 at 3.70 and 1 at 3.89 Å). S6 has 2 Ge at 2.27 and 2.28 Å (84° apart) and 2 Cs at 3.68 and 3.88 Å. S8 has 1 Ge at 2.17 Å, 1 Cd at 2.54 Å (Ge–S–Cd 105°) and 1 Cs at 3.46 Å. The shortest Ge–Ge distance is 3.06 Å and Cd–Ge 3.56 Å.", "Formation energy: −0.739 eV per atom, from bcc Cs (space group Im-3m), hcp Cd (space group P6_3/mmc), Ge (space group Fd-3m) and orthorhombic S₈ (space group Fddd).", "Magnetism: no moments survive from a start with parallel spins.", "Band gap (revPBE+D3): 2.30 eV, direct, at Γ. The valence bands are as high at a point near k = (0, 0.27, 0), to within 0.01 eV. Here k is in the reciprocal axes of the conventional cell."]}, "run_times": {"this_calculation": ["The learned potential PET-MAD, first guess at the structure, which DFT may not use (56 atoms): 31 s on 4 vCPUs (Intel Xeon).", "revPBE+D3 single point, 2 runs (56 atoms): 39 s (8 k-points, spin-polarised) and 39 s (45 k-points) on 16 vCPUs.", "revPBE+D3 relaxation (56 atoms, 8 k-points, 8 steps): 1.7 min on 16 vCPUs (AMD EPYC).", "revPBE+D3 single point with band energies, 3 runs (56 atoms, 8 k-points): from 19 s (bands at 8 k-points) to 45 s (bands at 13 k-points) on 16 vCPUs, summing to 1.8 min.", "s-dftd3, D3 dispersion energies at several volumes (56 atoms): 1 s on 4 vCPUs (Intel Xeon).", "Together these used 79 vCPU-minutes."]}}